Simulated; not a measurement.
{"formula": "Cu2CdGeSe4", "space_group": "I-42m", "property": "point defect", "of": {"defect": "Cu vacancy"}, "method": {"name": "HSE06 supercell at one k-point, with the atoms held where r²SCAN left them after a search in PBEsol, and corrected for its size", "program": "VASP 6.6.1, with our DFT code for the band gap and the permittivities, and pydefect 0.10.1 for the correction", "known_error": "This sort of defect wasn't checked systematically, but donors' levels deeper than 0.1 eV were 0.3 eV from measured ones on average, and anion vacancies' 0.5 eV."}, "notes": ["A shallow level's depth isn't the hybrid's own, since the model takes its mass and permittivity from the study in r²SCAN.", "The remaining notes are on the crystal's structure and ground state.", "r²SCAN puts Cu's and Ag's filled d levels too high, so such a compound's gap is typically 0.6 to 1.1 eV too narrow, and can close."], "caution": "Some of these results are doubtful; see the notes after them.", "values": {"host_band_gap_eV": 0.85, "stable_charges": [0, -1], "transition_levels": [{"charges": "0/-1", "above_valence_band_eV": 0.05, "below_conduction_band_eV": 0.8, "kind": "shallow acceptor"}]}, "structure": {"cell": {"a": 5.773, "c": 11.081}, "sites": [["Cu", "4d", 0, 0.5, 0.25], ["Cd", "2a", 0, 0, 0], ["Ge", "2b", 0, 0, 0.5], ["Se", "8i", 0.2307, 0.2307, 0.3648]], "relaxed_in": "r²SCAN", "starting_structure": "a calculated one from the Materials Project"}, "ground_state": {"method": "r²SCAN", "program": "our DFT code", "energy_above_hull_meV_per_atom": 3, "magnetic_order": "none"}, "notes_on_the_results": {"notes": ["Charges from +1 to −1 were calculated, in a supercell of 48 atoms whose images lie 10.7 Å apart. There, at one mean-value k-point, away from Γ, VASP relaxed six defect structures with PBEsol, and then, with r²SCAN, the best at each charge that the defect held. A relaxation stops, often at its first step in the second functional, once it is predicted to gain under 4 meV more in the first or 8 meV in the second, and that gain is counted. One that runs out of steps may have up to 50 meV left. The size correction (after Kumagai and Oba) uses a static permittivity of 13.2 to 13.5 by axis, from our DFT code's perturbation theory with r²SCAN. That functional gives this crystal a direct gap of only 0.16 eV, so the permittivity is a rough one, from a coarse k-mesh that avoids the points of high symmetry.", "VASP then ran HSE06 on two of the defect's structures and on the perfect cell, with the atoms held. Those are the states that were stable in r²SCAN or might become so, and the hybrid hasn't tested any other charge. The valence-band top is the perfect cell's highest level, moved by r²SCAN's step from its k-point to the true top, and the gap of 0.8 eV is HSE06's by our DFT code.", "As the Fermi level rises through the gap, the defect's charge goes from 0 to −1. (0/−1) is shallow: no deeper state of its hole was found, and a hydrogen-like model with a calculated band mass of 0.65 free-electron masses binds it by roughly 0.05 eV. No positive state was found to be stable in the gap.", "Counting from the valence-band top, the study from r²SCAN's energies, in the same gap, has (0/−1) shallow, about 0.05 eV from the valence-band top by a hydrogen-like model.", "At a charge of −1, its 4 nearest Se (at first 2.41 Å away) move about 0.1 Å inwards.", "In HSE06 some of the charge is in a band at a charge of 0, so that state is left out.", "These further numbers aren't settled. A state at a charge of 0 isn't counted, since some of the charge is in a band. If it is counted, then by HSE06's own states, at 0 and −1, (0/−1) lies 0.10 eV above the valence-band top. The energy of so spread a hole depends on the cell. At its one k-point, the perfect crystal's highest filled level lies 0.11 eV below the valence-band top, and the hole gains up to 0.12 eV by exchange with itself.", "The remaining notes are on the crystal's structure and ground state.", "An estimate puts this formula's other structure higher. It rests on a stored DFT result in our DFT code's r²SCAN+rVV10, shifted by a fit to the scale of our DFT code's r²SCAN. Only the shift depends on a structure that a learned potential relaxed."]}, "run_times": {"this_property": ["Our DFT code, r²SCAN single point (8 atoms, 75 k-points): 8 s on 4 vCPUs (AMD EPYC).", "Our DFT code, HSE06 single point with band energies, 2 runs (8 atoms, 75 k-points): 41 s (bands at 1 k-point) and 57 s (bands at 3 k-points) on 16 vCPUs (AMD EPYC).", "Our DFT code, HSE06 single point (8 atoms, 75 k-points): 34 s on 16 vCPUs (AMD EPYC).", "Our DFT code, r²SCAN single point with band energies (8 atoms, 5×5×5 k-mesh, bands at 4 k-points): 15 s on 4 vCPUs (AMD EPYC).", "Our DFT code, r²SCAN DFPT permittivity and Born charges with their ground state (8 atoms, 75 k-points): 18 min on 4 vCPUs (AMD EPYC).", "Our DFT code, r²SCAN DFPT Γ-point phonons with their ground state (8 atoms, 75 k-points): 13 min on 16 vCPUs (AMD EPYC).", "pydefect, finite-size charge corrections, 6 runs: 2 to 3 s each on 4 vCPUs (AMD EPYC), summing to 13 s.", "Its runs, timed or not, include those on the perfect crystal, and the semilocal search for the defect's structures."]}}